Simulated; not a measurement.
{"formula": "K2Sm2NpSe6", "space_group": "C2/m", "property": "refractive index and optical absorption", "method": {"name": "r²SCAN+rVV10 by independent particles, moved to HSE06's gap, without excitons, local fields, phonons or spin–orbit coupling", "program": "Our DFT code (and our DFT code for the ground state's spin–orbit coupling)", "known_error": "We have no test on magnets or with 4f electrons held in the core, and in our tests on 54 other crystals with direct gaps over 1.2 eV, it missed the refractive index measured below the gap by 3% on average."}, "notes": ["Spin–orbit coupling, which is left out, splits a partly filled f shell, and may change the gap and this spectrum markedly.", "The onsets share the error of HSE06's gap. We have no test on such magnets, and in our tests on four magnetic dioxides of actinides HSE06 missed the measured gap by 0.3 eV on average.", "The remaining notes are on the crystal's structure and ground state.", "Sm is calculated as trivalent, with its 4f electrons held in the core, so their moment and levels are left out. Its PAW file is pslibrary's, regenerated with an added f projector that was set by agreement with VASP.", "Sm's empty 4f level may really lie below the conduction band, and narrow the gap.", "A partly filled 5f shell has several states in r²SCAN, and a calculation can end in one that is up to 0.1 eV per atom above the lowest, with another gap and another ranking of the magnetic orders.", "The ground state's moments on neptunium are the spins alone, without the orbital moments that spin–orbit coupling brings. The real moments on neptunium, and their order, may be quite different, or they may vanish.", "r²SCAN puts the filled 5f levels of neptunium too high and the empty ones too low, so the real gap may be much wider than r²SCAN's.", "With spin–orbit coupling a gap in r²SCAN+rVV10 is usually too narrow, so it needn't be nearer the real one than the gap without.", "r²SCAN+rVV10 can choose the wrong magnetic order, or give one to a crystal that really has none."], "values": {"refractive_index_at_long_wavelengths": 2.26, "electronic_permittivity": 5.11, "refractive_index_at_589_nm": 2.41, "refractive_index_at_589_nm_by_polarisation": {"perpendicular to the ab plane": 2.22, "along a": 2.51, "along b": 2.51}, "birefringence_at_long_wavelengths": 0.204, "birefringence_at_589_nm": 0.288, "abbe_number": null, "onset_of_direct_absorption_at_1_per_μm_eV": 2.65, "onset_above_band_gap_eV": 0.19, "onset_of_direct_absorption_at_10_per_μm_eV": 3.05, "direct_absorption_at_589_nm_per_μm": 0, "efficiency_of_an_ideal_solar_cell_0.5_μm_thick_by_direct_absorption_percent": 9.4}, "structure": {"cell": {"a": 7.288, "b": 12.571, "c": 8.038, "beta": 107.86}, "sites": [["K", "4g", 0, 0.1697, 0], ["Sm", "4h", 0, 0.3337, 0.5], ["Np", "2c", 0, 0, 0.5], ["Se", "4i", 0.2533, 0, 0.294], ["Se", "8j", 0.2321, 0.1624, 0.7066]], "relaxed_in": "r²SCAN+rVV10", "starting_structure": "a calculated one from the Alexandria database"}, "ground_state": {"method": "r²SCAN+rVV10", "program": "Our DFT code, and our DFT code for spin–orbit coupling", "energy_above_hull_meV_per_atom": 28, "magnetic_order_without_4f_moments": "antiferromagnetic"}, "notes_on_the_results": {"notes": ["Every transition is moved up by 1.04 eV, which makes the least direct gap 2.48 eV, as in HSE06. That is also its band gap, to within 0.02 eV.", "The transition across r²SCAN+rVV10's least direct gap is forbidden or nearly so: its Kane energy 2|p|²/m is under 0.01 eV. The first transition at that point whose mean Kane energy is 1 eV or more lies 0.97 eV higher.", "Some polarisation reaches 1 per μm at 2.55 eV, and at 2.82 eV all of them do, a spread of 0.26 eV. The first polarisation lies along b and the last along c, 90° apart. In between, the strongest absorption falls back to 2.0 per μm, at 2.80 eV.", "Up to 9 eV, the mean ε₂, smoothed by 0.1 eV, has peaks of 6.1 at 4.8 eV and 7.7 at 7.6 eV.", "The mean index rises by 0.1836 from 656 to 486 nm, for an Abbe number of 7.7, which doesn't count, since the crystal absorbs at or near those wavelengths.", "The mean indices, the absorption, its onsets and the efficiency are from n and k averaged over the three principal polarisations, whose permittivities are the eigenvalues of the complex tensor. The electronic permittivity is the mean of those eigenvalues in the static limit, and so needn't be the mean index squared.", "Sunlight (AM1.5G) offers 6.6 mA/cm² above the band gap of 2.46 eV, of which a film 500 nm thick on a mirror, with no reflection at its front, absorbs 4.7. With only the radiative loss of a perfect absorber with that gap, a film's efficiency would be 9.4%.", "In a magnet one shift for all transitions is crude, and those within an ion's own shell, which colour many such crystals, are missing. With Np, spin–orbit coupling could lower the edge by anything from almost nothing to about 1.2 eV, and no value from this spectrum is corrected for that. If p, d or f levels of Np form a band edge, spin–orbit coupling mixes them, which can brighten a weak or forbidden transition, though not one that parity forbids, and can shrink the spread between polarisations. The 4f electrons of Sm are held in the core, so every transition from or to them is missing, and the real crystal can absorb light below these onsets. r²SCAN+rVV10 misplaces the f levels of Np, so the transitions from or to them are unreliable.", "The remaining notes are on the crystal's structure and ground state.", "The spins lie 7.3 Å or more apart and hardly couple, so they would be paramagnetic at all but the lowest temperatures.", "The earlier builds can't add it with PAW files that hold 4f electrons in the core. The runs started from the ground state's moments, but not from its filling of the f orbitals, and may have ended in another. The two runs' gaps are 1.33 eV with the coupling and 1.51 eV without it, and the gap that is given adds that change to the ground state's own. The run with the coupling was started afresh, and also from the state without it. The starts ended within 0.1 meV per atom of each other, and the first is given."]}, "run_times": {"this_property": ["Our DFT code, HSE06 single point with band energies, 2 runs (22 atoms, 12 k-points, bands at 6 k-points, spin-polarised): 17 to 18 min each on 32 vCPUs (Intel Xeon).", "Our DFT code, PBEsol+U single point, 2 runs (22 atoms, 4 k-points, spin-polarised): 34 to 92 s each on 4 vCPUs (Intel Xeon).", "Our DFT code, PBEsol+U single point (22 atoms, 4 k-points, spin-polarised): 76 s on 16 vCPUs (Intel Xeon).", "Our DFT code, PBEsol+U search for the lowest filling of the orbitals (22 atoms, 4 k-points, spin-polarised, light settings): 4.7 min on 4 vCPUs (Intel Xeon).", "Our DFT code, r²SCAN+rVV10 single point with independent-particle optics, 2 runs (22 atoms, 64 k-points, spin-polarised): 10 min (1 k-point for the optics, 80 empty bands) and 75 min (165 empty bands, k·p interpolation between the k-points) on 16 vCPUs (Intel Xeon).", "Together these used 42 vCPU-hours."]}}